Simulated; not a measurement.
{"formula": "MnV2S4", "space_group": "C2/m", "property": "band gap", "method": {"name": "HSE06, without phonons or spin–orbit coupling", "program": "dft", "known_error": "In our tests on 44 magnetic insulators of 3d metals, HSE06 missed the measured gap, mostly an edge of absorption, by 0.7 eV on average, and was usually too wide."}, "notes": ["The least direct gap is taken within one spin.", "HSE06's band edges were sought on its k-mesh, at points where the ground state's bands lie at or near their edges, and where its own levels pointed to a narrower gap. So a place that symmetry doesn't fix is usually taken from those bands, and is only rough.", "HSE06 can open a false gap in a magnetic chalcogenide, pnictide or intermetallic compound of V, Cr, Fe, Co or Ni that is really a metal, or make a real gap far too wide: in one of our tests three times the measured one.", "Coordinates of k are in the reciprocal axes of the conventional cell.", "The remaining notes are on the crystal's structure and ground state.", "r²SCAN can choose the wrong magnetic order, or give one to a crystal that really has none."], "caution": "Some of these results are doubtful; see the notes after them.", "values": {"band_gap_eV": 1.15, "gap_type": "between opposite spins", "valence_top_at": "zone-boundary point k = (1, 0, 0)", "conduction_bottom_at": "zone-boundary point k = (1, 0, 0)", "least_direct_gap_eV": 1.57, "least_direct_gap_at": "near k = (1, 0.16, 0)"}, "structure": {"cell": {"a": 12.889, "b": 3.509, "c": 5.915, "beta": 114.91}, "sites": [["Mn", "2a", 0, 0, 0], ["V", "4i", 0.2572, 0, 0.2925], ["S", "4i", 0.1232, 0, 0.4636], ["S", "4i", 0.3583, 0, 0.0146]], "relaxed_in": "r²SCAN", "starting_structure": "a calculated one from the Alexandria database"}, "ground_state": {"method": "r²SCAN", "program": "dft", "energy_above_hull_meV_per_atom": 1, "band_gap_eV": 0.27, "magnetic_order": "ferrimagnetic"}, "notes_on_the_results": {"notes": ["The valence top is in the majority spin, and the conduction bottom in the other.", "HSE06's state is the lower of two that were found with the d or f orbitals filled differently, by 8 meV per atom.", "The remaining notes are on the crystal's structure and ground state.", "Calculated moments can open a gap as narrow as this crystal's in one that is really a metal, as r²SCAN's do in TaSe₂, though a real gap may also be wider."]}, "run_times": {"this_property": ["HSE06 single point with band energies, 2 runs (7 atoms, 72 k-points, bands at 7 k-points, spin-polarised): 25 to 41 s each on 16 vCPUs (AMD EPYC).", "PBEsol+U single point, 4 runs (7 atoms, 36 k-points, spin-polarised): 7 to 11 s each on 4 vCPUs (AMD EPYC), summing to 33 s.", "PBEsol+U search for the lowest filling of the orbitals (7 atoms, 36 k-points, spin-polarised, light settings): 60 s on 4 vCPUs (AMD EPYC).", "Together these used 24 vCPU-minutes."]}}